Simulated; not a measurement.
{"formula": "NaW2O2Br6", "space_group": "Imm2", "property": "Bader charges", "method": {"name": "r²SCAN+U+rVV10 (U = 3 eV on W), with Bader's analysis of the density", "program": "our DFT code", "known_error": "In our tests on over 100 crystals, our DFT code's and VASP's mean charges of an element differed by 0.01 e in the median, and by about 0.3 e at most, in perchlorates, where our DFT code's match a calculation with all the electrons."}, "notes": ["Sites are numbered by element in the order of the structure's list, and are given only where an element's atoms differ by 0.05 e or more.", "A Bader charge is not an oxidation state: in a salt it's usually smaller, and in an alloy it also counts how the atoms share the space.", "Our own script averages the atoms' charges, and gives any maximum of the density on a bond between two like atoms of a non-metal or metalloid to those atoms.", "Electrons between the atoms, as in an electride, count as an atom's unless the density has a maximum there.", "The values leave out spin–orbit coupling.", "The remaining notes are on the crystal's structure and ground state.", "The magnetic orders were compared without spin–orbit coupling, which is strong on W, and can change which is lowest.", "r²SCAN+U+rVV10 can choose the wrong magnetic order, or give one to a crystal that really has none.", "A U can give moments to a compound with one d electron that really has none, as it does the metal SrVO₃, and VO₂, whose ions really pair.", "With a U, an order of the d orbitals can distort a crystal far more than it really does."], "caution": "The crystal's structure or ground state is in some doubt; see the notes after the results.", "values": {"mean_charges_e": {"Na": 0.89, "W": 2.25, "O": -1.12, "Br": -0.53}, "charges_of_unlike_sites_e": {"Br1": -0.47, "Br2": -0.56, "Br3": -0.54}, "mean_basin_volumes_Å3": {"Na": 10.2, "W": 12.8, "O": 13.8, "Br": 33.9}}, "structure": {"cell": {"a": 3.779, "b": 12.744, "c": 11.083}, "sites": [["Na", "2a", 0, 0, 0], ["W", "2b", 0, 0.5, 0.1702], ["W", "2b", 0, 0.5, 0.8204], ["O", "2a", 0, 0, 0.3241], ["O", "2a", 0, 0, 0.6606], ["Br", "4d", 0, 0.3594, 0.995], ["Br", "4d", 0, 0.3601, 0.6588], ["Br", "4d", 0, 0.3616, 0.3313]], "relaxed_in": "r²SCAN+U+rVV10 (U = 3 eV on W)", "starting_structure": "a calculated one from the Materials Project"}, "ground_state": {"method": "r²SCAN+U+rVV10", "program": "our DFT code", "energy_above_hull_meV_per_atom": 16, "magnetic_order": "antiferromagnetic"}, "notes_on_the_results": {"notes": ["The remaining notes are on the crystal's structure and ground state.", "The crystal's relaxation began in space group Immm with 11 atoms in the primitive cell, and didn't keep that symmetry.", "The ground state's Fermi level lies about 0.8 eV above a gap of about 0.6 eV, with 2 electrons between them for every 22 atoms.", "The crystal comes out as a metal with its U, which suits insulators: a U favours moments, and an order of charges or orbitals that would open a gap can be missed."]}, "run_times": {"this_property": ["Our DFT code, r²SCAN+U+rVV10 single point with Bader charges (22 atoms, 180 k-points, spin-polarised): 3.8 min on 16 vCPUs (Intel Xeon)."]}}